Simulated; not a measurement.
{"formula": "KLi2AsSe4", "space_group": "I-42m", "property": "point defect", "of": {"defect": "K on Li's site"}, "method": {"name": "r²SCAN+rVV10 supercell at one k-point, searched from several starting structures in PBEsol, corrected for its size, and set against HSE06's band edges", "program": "VASP 6.6.1, with our DFT code for the band edges and the permittivity, and pydefect 0.10.1 for the correction"}, "notes": ["Charges from +2 to −2 were calculated, in a supercell of 48 atoms whose images lie 10.9 Å apart. There, at one mean-value k-point, away from Γ, VASP relaxed 17 defect structures with PBEsol, and then, with r²SCAN+rVV10, the best at each charge that the defect held. A relaxation stops, often at its first step in the second functional, once it is predicted to gain under 4 meV more in the first or 8 meV in the second, and that gain is counted. One that runs out of steps may have up to 50 meV left. The size correction (after Kumagai and Oba) uses a static permittivity of 7.4 to 8.5 by axis.", "An electron that might trap itself beside it wasn't sought. Only the nearest neighbours are listed, so longer bonds may be left out.", "The remaining notes are on the crystal's structure and ground state.", "The gap in r²SCAN+rVV10 is typically 20 to 30% too narrow, by our tests."], "caution": "Some of these results are doubtful; see the notes after them.", "structure": {"cell": {"a": 6.912, "c": 8.443}, "sites": [["K", "2a", 0, 0, 0], ["Li", "4d", 0, 0.5, 0.25], ["As", "2b", 0, 0, 0.5], ["Se", "8i", 0.1954, 0.1954, 0.343]], "relaxed_in": "r²SCAN+rVV10", "starting_structure": "a calculated one from the Alexandria database"}, "values": {"stable_charges": null, "transition_levels": null, "formation_energy_with_fermi_level_at_valence_band_top_eV": null, "formation_energy_with_fermi_level_in_mid_gap_eV": null}, "ground_state": {"method": "r²SCAN+rVV10", "program": "our DFT code", "energy_above_hull_meV_per_atom": 0, "magnetic_order": "none"}, "notes_on_the_results": {"notes": ["The band edges are HSE06's, by our DFT code, 1.8 eV apart. Aligned by the mean electrostatic potential, HSE06's valence-band top lies 0.33 eV below r²SCAN+rVV10's, and its conduction-band bottom 0.31 eV above r²SCAN+rVV10's, whose gap is 1.16 eV with the supercell's settings. Unless it is said below, a deep level stays put while those edges move, so its depth changes by that edge's shift.", "The defect's levels aren't settled, since at a charge of +2 the whole cell rearranged. Started from the same rearrangement, the perfect supercell gains nothing that matters in PBEsol, so the rearrangement is the defect's own, and reaches too far for this cell.", "The study goes on without counting those runs of the defect, so none of the numbers below is settled. That leaves no calculated state at a charge of +2, though one there may be stable. It may lie far lower, so any formation energy below may be far too high, and any charge beyond those that were calculated is a guess. As the Fermi level rises through the gap, the defect's charge goes from +1 to 0. (+1/0) lies 0.18 eV above the valence-band top and 1.61 eV below the conduction-band bottom: its hole traps itself on a pair of Se that were 3.74 Å apart. That comes from the closed shell's own orbital, counted from the band edge, which avoids the self-interaction that spreads such a carrier. This level moves with that edge, so HSE06's shift is no part of its depth. This study doesn't try the perfect crystal, which may trap a hole as deeply by itself.", "At a charge of 0, it has 6 Se at 3.05 to 3.48 Å, 1 K at 3.71 Å and 1 Li at 3.71 Å, where Li had 4 Se at 2.62 Å, and lies 0.8 Å off the site. At a charge of +1 the defect has the trapped hole. It is shared by two Se, which close from 3.74 to 3.28 Å and hold 41% and 28% of its orbital. Farther out, one K at 5.93 Å moves most, by 1.57 Å.", "Formation energy, not settled: 0.51 eV with the Fermi level in mid-gap (0.33 eV at the valence-band top and 0.51 eV at the conduction-band bottom), under the conditions of growth that favour the defect most, with chemical potentials, counted from the elements at 0 K, of −2.36 eV for K and −2.08 eV for Li, in equilibrium with solid K₃AsSe₄ from the Materials Project. Under the conditions that favour it least, it costs 0.13 eV more.", "At a charge of +1 the defect can capture an electron from the conduction-band bottom, which frees 1.61 eV. Its luminescence isn't settled, since its levels aren't, so these numbers are only for information. The atoms then rearrange, by 15.4 amu^½ Å in mass-weighted distance, and give 0.69 eV to phonons, so the emission peaks at 0.91 eV. Of that relaxation, 0.12 eV is the correction for the cell's size, mostly for the ions' polarisation beyond it. The motion and its forces are only those within the cell. An atom moves by 1.5 Å or more, so that distance is too long if a like site lies nearer. By the forces that set off that motion, the phonons' mean energy is 23 meV, and so the Huang–Rhys factor is 30. That makes the band 0.30 eV wide at half its height in the cold, and 0.46 eV at 300 K. The two states' parabolas cross 0.30 eV up, which is the classical barrier to capture without light. Any error in HSE06's gap passes into these energies.", "At a charge of +2 at least one starting structure didn't settle, or rearranged the whole cell, and is left out.", "These further numbers aren't settled. A state at a charge of +2 isn't counted, since the whole cell rearranged. If it is counted, then by r²SCAN+rVV10's own states, at +2 and 0, without the trapped one, the uncounted state at a charge of +2 misses being stable by 0.86 eV."], "on_the_method": {"known_error": "This sort of defect wasn't checked systematically, but donors' levels deeper than 0.1 eV were 0.4 eV from measured ones on average, and anion vacancies' 0.6 eV; formation energies were 0.5 eV off for Schottky and Frenkel pairs, nearly all in halides, and a like calculation of neutral oxygen vacancies was 0.8 eV off."}}, "run_times": {"this_property": ["Our DFT code, r²SCAN single point, 2 runs (8 atoms): 10 s (75 k-points) and 16 s (192 k-points) on 4 vCPUs (Intel Xeon).", "Our DFT code, r²SCAN single point with band energies, 3 runs (8 atoms): from 10 s (75 k-points, bands at 10 k-points) to 20 s (75 k-points, bands at 59 k-points) on 4 vCPUs (Intel Xeon), summing to 47 s.", "Our DFT code, HSE06 single point with band energies (8 atoms, 5×5×5 k-mesh, bands at 1 k-point): 72 s on 16 vCPUs (Intel Xeon).", "Our DFT code, r²SCAN DFPT Γ-point phonons, permittivity and Born charges with their ground state (8 atoms, 5×5×5 k-mesh, further k-points of its own for the field's response): 17 s on 16 vCPUs (AMD EPYC).", "pydefect, finite-size charge corrections, 25 runs: 2 to 4 s each on 4 vCPUs, summing to 65 s.", "Its runs, timed or not, include those on the perfect crystal, and any on an element, but not those behind its hull of competing phases."]}}